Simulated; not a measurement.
{"fragment": "CH3Cl", "formula": "CH3Cl", "face": "IrAl(110)", "about": "Part of a network of reactions for the thermal atomic layer deposition of IrAl on itself. The slab was cut from the crystal at rev-vdW-DF2's lattice (a = 3.006 Å), and is 6.5 Å thick, with its lowest 50% of atoms held and Al and Ir outermost. In rev-vdW-DF2 it had the lowest surface energy, by only 1 to 3%, of 8 endings of 5 low-index faces that aren't polar, each in its smallest cell, at chemical potentials midway between those of the film's equilibria with its two neighbouring solids. In rev-vdW-DF2's tests of this slab with Cl, CO and an adatom, a finer k-mesh than the energies' moved an energy of adsorption by up to 0.04 eV (2.2%), a wider cell (where the site was the same) by 0.02 eV (1.0%), and more held layers by 0.08 eV (4.1%), where the percentages are of those energies' mean size.", "method": "Plane-wave PAW DFT. rev-vdW-DF2 made the structures and vibrations, from starts that learned potentials proposed, and r²SCAN+rVV10, optB88-vdW and RPBE are single points on those structures. optB88-vdW is close kin to rev-vdW-DF2, so their agreement shows little, and RPBE has no dispersion, so it binds large fragments too weakly. A star marks what is adsorbed. Each fragment is alone in its cell on a clean face, where a film that grows is crowded and rough. Energies are electronic, with no zero-point energy unless they say so. The slab is Al32Ir32, with its lowest 32 atoms held, in a cell of 1.02 nm² by 25 Å, with a dipole correction. Its k-mesh is 2×2 shifted for structures and 3×3 for energies, which are extrapolated from a Gaussian smearing of 0.2 eV. Each energy had a search for lower electronic states. rev-vdW-DF2's also tested for a magnet, and the other methods have spin only where it found one. Free molecules and solids were relaxed in rev-vdW-DF2 too, in cells and meshes of their own, and each method has one cutoff for them and the slab. Atoms count as bonded within 1.22 times the sum of their covalent radii plus 0.1 Å, and hollows of different stacking aren't told apart. Wavenumbers are with the slab held still, so by the reduced mass the stretch of a bond to one of its atoms is too low, by up to about half where that atom is much the lighter.", "search": "The learned potential PET-MAD relaxed 40 starts, which were made by docking it at random sites. It then tried 16 changes to the lowest. Another learned potential relaxed 96 more starts. DFT relaxed 5 of the proposed structures.", "known_errors": ["Against 9 binding energies of H, O and small molecules on Ru, Rh and Ir, derived from measurements, the mean absolute error was 0.33 eV (29% of the mean size) in rev-vdW-DF2, 0.49 (43%) in r²SCAN+rVV10, 0.33 (29%) in optB88-vdW and 0.29 (25%) in RPBE. In rev-vdW-DF2, all of them were too strong. RPBE's error is mostly that of NH₃ and two alkanes, which it binds too weakly or not at all. In rev-vdW-DF2, 7 differences between them of over 0.2 eV (0.61 on average) were 25% off, and 100% had the right sign. So rev-vdW-DF2 missed our pass mark (0.2 eV and 25%, with differences under 50% off and 85% right in sign). Trends between faces are barely tested. No measured case had a halogen, a precursor or a large ligand, or was on Mo or a compound.", "A random 75 early fragments were searched again, about three times as hard and from another seed. In rev-vdW-DF2 that found a state over 0.1 eV lower (3% of a mean formation energy) in 6 of them, by at most 0.8 eV. The larger ones among them had had about 50 to 65 starts on PET-MAD, where later ones have 112."], "adsorption_energy_eV": {"reaction": "CH3Cl(g) → CH3Cl*", "rev-vdW-DF2": -0.43, "r²SCAN+rVV10": -0.57, "optB88-vdW": -0.43, "RPBE": 0.16, "range": "0.73 eV, 184% of their mean size (0.14 eV without RPBE)", "signs": "differ, but only by RPBE's"}, "formation_energy_eV": {"reaction": "CH4(g) + HCl(g) → CH3Cl* + H2(g)", "rev-vdW-DF2": 0.42, "r²SCAN+rVV10": 0.37, "optB88-vdW": 0.4, "RPBE": 1.1, "range": "0.73 eV, 128% of their mean size (0.05 eV without RPBE)", "signs": "agree"}, "desorption": {"about": "Whole, by detailed balance with an ideal gas, assuming that every collision sticks with no barrier, on 15 sites a nm². It may react sooner. The adsorbate's atoms vibrate harmonically on a rigid slab, with imaginary modes and those under 50 cm⁻¹ raised to that, which understates the entropy of what is loosely bound.", "°C": [200, 300, 400], "rev-vdW-DF2_zero_point_change_on_adsorbing_eV": 0.03, "free_energy_of_adsorption_at_10_Pa_eV": {"rev-vdW-DF2": [0.67, 0.89, 1.1], "r²SCAN+rVV10": [0.53, 0.75, 0.96], "optB88-vdW": [0.68, 0.89, 1.11]}, "log10_rate_constant_per_s": {"rev-vdW-DF2": [11.2, 11.8, 12.2], "r²SCAN+rVV10": [9.7, 10.6, 11.2], "optB88-vdW": [11.3, 11.9, 12.3], "range": [1.6, 1.3, 1.1]}, "unbound_at_this_structure_or_too_weakly_bound_for_a_rate_in": ["RPBE"]}, "in_rev-vdW-DF2": {"bonded": "Cl to 1 Ir", "bonds_to_the_slab_Å": {"Cl5–Ir(s)": [2.56]}, "own_bonds_Å": {"C1–H2": 1.09, "C1–H3": 1.09, "C1–H4": 1.1, "C1–Cl5": 1.81}, "bader_charge_e": 0.05, "bader_charges_e": {"C1": 0.09, "H2": 0.06, "H3": 0.06, "H4": 0.08, "Cl5": -0.23}, "work_function_eV": {"clean": 5.22, "with_it": 4.41}, "d_band_centre_of_the_bonded_atoms_when_clean_eV": -1.69, "largest_move_of_a_slab_atom_Å": 0.09, "wavenumbers_cm-1": "48 59 71 122 138 173 637 984 988 1308 1400 1414 2953 3058 3084", "poses_and_their_eV_above_it_on_the_structures_mesh": [["Cl to 1 Ir", 0.0], ["Cl to 1 Al", 0.03]], "structure_Å": "C1 0.00 0.00 3.20; H2 -0.22 0.25 4.25; H3 0.84 -0.70 3.12; H4 -0.88 -0.37 2.67; Cl5 0.51 1.55 2.41; Ir(s) 0.42 1.38 -0.15"}, "run_times": ["a search for a fragment's poses with the learned potential PET-MAD (69 atoms): 149 s on 16 vCPUs (Intel Xeon).", "relaxations with a learned potential, and not DFT (69 atoms): 10 s on one shared H100.", "rev-vdW-DF2 relaxation of a slab, 6 runs (64 to 69 atoms): 18 to 634 s each on 16 vCPUs (AMD EPYC, Intel Xeon).", "rev-vdW-DF2 single point on a slab, with a search for lower electronic states, 4 runs (64 to 69 atoms): 13 to 383 s each on 16 vCPUs (AMD EPYC, Intel Xeon).", "r²SCAN+rVV10 single point on a slab, with a search for lower electronic states, 2 runs (64 to 69 atoms): 79 to 196 s each on 16 vCPUs (AMD EPYC, Intel Xeon).", "optB88-vdW single point on a slab, with a search for lower electronic states, 2 runs (64 to 69 atoms): 30 to 128 s each on 16 vCPUs (AMD EPYC, Intel Xeon).", "RPBE single point on a slab, with a search for lower electronic states, 2 runs (64 to 69 atoms): 19 to 23 s each on 16 vCPUs (AMD EPYC).", "rev-vdW-DF2 force constants of an adsorbate by finite differences in the DFT code (69 atoms): 787 s on 16 vCPUs (Intel Xeon)."]}